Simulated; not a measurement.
{"formula": "Li4ScCrO6", "space_group": "C2", "property": "effective masses", "method": {"name": "r²SCAN+U without spin–orbit coupling or phonons, as the bare bands' conductivity masses, averaged over each edge's carriers at 300 K", "program": "The DFT code and BoltzTraP2 26.3.1"}, "notes": ["A carrier's mass is the harmonic mean over directions.", "The distance to the next band is the least at one k-point, among the states within 0.1 eV of the edge.", "A density-of-states mass is that of one band with both spins which would hold as many carriers.", "The moments are held in their order, which a real crystal may have lost at 300 K. Another order, even of nearly the same energy, can halve or double a heavy mass.", "These masses can depend strongly on the U, and with the same U two codes differed by a quarter in one of our tests. Real carriers in such a crystal may hop as small polarons, which are left out.", "Coordinates of k are in the reciprocal axes of the conventional cell.", "The remaining notes are on the crystal's structure and ground state.", "r²SCAN+U can choose the wrong magnetic order, or give one to a crystal that really has none."], "caution": "Some of these results are doubtful; see the notes after them.", "structure": {"cell": {"a": 5.064, "b": 8.87, "c": 5.013, "beta": 108.93}, "sites": [["Li", "2a", 0, 0, 0], ["Li", "2a", 0, 0.3114, 0], ["Li", "2a", 0, 0.6415, 0], ["Li", "2b", 0, 0.1587, 0.5], ["Sc", "2b", 0, 0.8164, 0.5], ["Cr", "2b", 0, 0.4863, 0.5], ["O", "4c", 0.223, 0.4872, 0.2816], ["O", "4c", 0.2273, 0.6441, 0.7372], ["O", "4c", 0.2326, 0.3385, 0.7325]], "relaxed_in": "r²SCAN+U (U = 1 eV on Cr)", "starting_structure": "a calculated one from the Open Quantum Materials Database"}, "values": {"electron_mass_mₑ": 4.3, "electron_masses_by_direction_mₑ": {"at 2° from [10−1]": 2.0, "at 2° from [101]": 5.7, "along b": 30}, "electron_density_of_states_mass_mₑ": 6.3, "effective_density_of_conduction_states_at_300_K_per_cm3": 4e+20, "conduction_bottom_at": "Γ", "distance_to_the_next_conduction_band_of_its_spin_eV": 0.08, "distance_to_the_conduction_bottom_of_the_other_spin_eV": 0.98, "hole_mass_mₑ": 6.8, "hole_masses_by_direction_mₑ": {"at 13° from the normal to the bc plane": 4.6, "along b": 6.3, "at 13° from c": 15}, "hole_density_of_states_mass_mₑ": 10, "effective_density_of_valence_states_at_300_K_per_cm3": 8.3e+20, "valence_top_at": "near k = (0.69, 0, −0.2)", "distance_to_the_next_valence_band_of_its_spin_eV": 0.42, "distance_to_the_valence_top_of_the_other_spin_eV": 0.46}, "ground_state": {"method": "r²SCAN+U", "program": "dft", "energy_above_hull_meV_per_atom": 90, "magnetic_order": "ferromagnetic", "kind_of_order_is_decided_in_this_method": false}, "notes_on_the_results": {"notes": ["HSE06 puts the valence top at Γ, so the holes' masses may differ from these.", "The gap of these bands, 0.72 eV, is well under HSE06's, 2.26, but HSE06 can overstate the gaps of such compounds, so either may be the nearer.", "The remaining notes are on the crystal's structure and ground state.", "The magnetic order is undecided, since the lowest states are too close to rank with confidence.", "The gap depends on the order: in r²SCAN+U and on the same k-points, another state, with opposed spins and no net moment, has a gap that is 0.14 eV wider.", "In our tests on oxides of tetravalent or pentavalent Cr, so narrow a gap in r²SCAN with a U was typically a quarter of HSE06's. So it may be several times too narrow, though the only one that we could set against measurement was too wide."], "on_the_method": {"known_error": "We have no test on magnets or on bands as narrow as its electrons' and holes', whose masses depend strongly on the functional and the U, and whose real carriers often hop as small polarons."}}, "run_times": {"this_property": ["r²SCAN+U single point with band energies, 6 runs (12 atoms, 450 k-points, spin-polarised): from 26 s (bands at 12 k-points) to 56 s (bands at 320 k-points) on 16 vCPUs (Intel Xeon), summing to 3.8 min.", "BoltzTraP2, band interpolation and Boltzmann transport (12 atoms, 5 bands, 419 irreducible k-points): 12 s on 4 vCPUs (AMD EPYC).", "Together these used 62 vCPU-minutes."]}}